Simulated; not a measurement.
{"material": "amorphous P₀.₈Hf₀.₂O₂.₄ on InSb", "family": "amorphous insulators on silicon, germanium and other cubic channels", "design": {"channel": "InSb", "host": "P", "guest": "Hf", "share": 0.2, "nitrogen": 0}, "what": "one cell of amorphous P₀.₈Hf₀.₂O₂.₄", "formula": "Hf6O72P24", "method": "Quenched from the melt with the learned potential PET-MAD, which also gave the vibrations, and relaxed with its cell in r²SCAN (our DFT code). The gap with vibrations is from one snapshot, so its difference from the gap at rest is noisy. A gap is at Γ. It passes over one filled level for every 20 anions, and up to as many empty ones that are spread over fewer than ten atoms. The optical permittivity is from r²SCAN in VASP.", "check_against_measurements": {"summary": "This method failed its check, against internal photoemission from one group on 12 channels and photoemission from seven groups on silicon. Between channels, a change in the insulator's conduction edge over the channel's valence edge was 0.68 eV off (root mean square), where 0.5 was allowed and predicting no change gives 0.70. A change of insulator was 0.69 eV off for electrons, against 0.64, and 0.87 for holes, against 0.92. Without silica, both were about twice as far off as predicting no change. Against internal photoemission, the conduction edges of insulators other than silica lay 0.5 eV too low on silicon, on average, and 0.5 eV too high on germanium. Barriers for holes were 0.7 eV too high on average, and Al₂O₃'s and HfO₂'s on silicon 0.9 to 2.3 eV too high. Nine of the alloy channels weren't compared, SiGe among them. The channel's gap, which the barrier for electrons subtracts, is unchecked, as are the density, the permittivity and the bonds.", "properties": {}}, "caveats": ["By our own rule, a cell is partly crystallised if its cations' strongest Bragg peak is over half a perfect crystal's. Glassy ones have 0.15 to 0.4 of it, and some lie between.", "The hybrid's gaps of these glasses can miss those of real films by about 2 eV either way. Silica's is 9.9 eV against a measured 8.9 (Afanas'ev and Stesmans, 2000)."], "quench_ps": 13.8, "partly_crystallised": false, "density_g_cm3": 2.5, "optical_permittivity_zz": 2.02, "gap_ev": {"r2scan": 5.089, "hse06": 6.226, "dielectric_dependent_pbe0": 9.64, "dielectric_dependent_pbe0_with_vibrations": 9.287}, "cations": {"Hf": {"anions_around": 6.333, "median_bond_angstrom": 2.086}, "P": {"anions_around": 4.0, "median_bond_angstrom": 1.55}}, "largest_force_left_ev_angstrom": 0.039, "structure_from_learned_potential": {"lattice_angstrom": [[12.75, 0.0, 0.0], [0.0, 12.75, 0.0], [0.0, 0.0, 12.75]], "sites_fractional": [["O", 0.4752, 0.5038, 0.0718], ["P", 0.0588, 0.5517, 0.7104], ["P", 0.988, 0.1826, 0.5938], ["O", 0.1895, 0.0285, 0.3859], ["P", 0.7945, 0.5298, 0.4554], ["O", 0.4087, 0.1965, 0.6066], ["O", 0.7982, 0.2464, 0.0967], ["Hf", 0.1738, 0.0744, 0.0222], ["O", 0.6767, 0.6166, 0.6786], ["O", 0.8962, 0.5562, 0.4125], ["P", 0.4003, 0.9712, 0.973], ["O", 0.7422, 0.805, 0.6123], ["O", 0.6711, 0.299, 0.3168], ["O", 0.0891, 0.0681, 0.872], ["O", 0.8778, 0.1938, 0.5726], ["P", 0.0442, 0.6436, 0.0822], ["O", 0.4421, 0.8627, 0.0043], ["O", 0.9484, 0.8487, 0.6364], ["P", 0.1065, 0.1124, 0.4137], ["O", 0.1462, 0.3658, 0.0622], ["O", 0.9316, 0.5971, 0.0422], ["P", 0.0841, 0.2895, 0.1314], ["O", 0.0152, 0.1414, 0.7064], ["O", 0.1167, 0.9284, 0.0164], ["O", 0.9859, 0.3354, 0.3997], ["O", 0.9571, 0.4895, 0.7131], ["O", 0.8551, 0.672, 0.6449], ["O", 0.0357, 0.756, 0.024], ["O", 0.1764, 0.0463, 0.1846], ["O", 0.8363, 0.5551, 0.8751], ["P", 0.8543, 0.7978, 0.6865], ["O", 0.2059, 0.1516, 0.7381], ["P", 0.3609, 0.8019, 0.6674], ["O", 0.2599, 0.7862, 0.7446], ["O", 0.7846, 0.4732, 0.5609], ["O", 0.6585, 0.5883, 0.0675], ["O", 0.803, 0.414, 0.2141], ["P", 0.1214, 0.994, 0.2738], ["O", 0.9693, 0.3471, 0.1388], ["P", 0.6965, 0.4028, 0.2803], ["O", 0.5006, 0.4703, 0.8788], ["O", 0.9964, 0.4499, 0.9261], ["O", 0.2376, 0.5907, 0.4745], ["O", 0.0493, 0.6497, 0.1951], ["O", 0.6345, 0.1773, 0.8811], ["P", 0.4409, 0.2283, 0.7104], ["Hf", 0.6022, 0.3433, 0.876], ["O", 0.1264, 0.2748, 0.2365], ["O", 0.3288, 0.0249, 0.0507], ["P", 0.2102, 0.4952, 0.5458], ["P", 0.11, 0.0758, 0.7577], ["O", 0.3626, 0.9025, 0.6136], ["P", 0.7363, 0.682, 0.6008], ["O", 0.1012, 0.5279, 0.5957], ["O", 0.7111, 0.4878, 0.3727], ["P", 0.52, 0.1497, 0.8972], ["O", 0.2633, 0.1722, 0.9254], ["O", 0.1663, 0.4106, 0.4611], ["P", 0.9016, 0.5093, 0.9626], ["O", 0.7218, 0.3932, 0.7899], ["O", 0.3423, 0.281, 0.776], ["O", 0.0761, 0.8332, 0.8483], ["O", 0.6082, 0.4583, 0.2112], ["O", 0.445, 0.771, 0.7488], ["P", 0.2438, 0.234, 0.8266], ["P", 0.4268, 0.5206, 0.9571], ["O", 0.4648, 0.1275, 0.7872], ["O", 0.1652, 0.7596, 0.555], ["Hf", 0.1604, 0.4545, 0.9359], ["O", 0.164, 0.3186, 0.8404], ["P", 0.262, 0.7155, 0.495], ["Hf", 0.1055, 0.8147, 0.6911], ["O", 0.8304, 0.8122, 0.7967], ["Hf", 0.7968, 0.5026, 0.7248], ["P", 0.8487, 0.3454, 0.1184], ["P", 0.1151, 0.8238, 0.9601], ["O", 0.1418, 0.5215, 0.7885], ["O", 0.4156, 0.6384, 0.9384], ["O", 0.344, 0.9468, 0.8699], ["O", 0.3489, 0.7042, 0.5874], ["P", 0.0827, 0.323, 0.4569], ["O", 0.5274, 0.3059, 0.7346], ["O", 0.4732, 0.2465, 0.9463], ["P", 0.6018, 0.4917, 0.0888], ["O", 0.0337, 0.0861, 0.32], ["O", 0.2235, 0.773, 0.9619], ["O", 0.048, 0.0951, 0.5197], ["O", 0.1278, 0.5859, 0.0184], ["Hf", 0.364, 0.7788, 0.8881], ["O", 0.0808, 0.8885, 0.2742], ["O", 0.2892, 0.4524, 0.6148], ["O", 0.0622, 0.2831, 0.5776], ["O", 0.8325, 0.4296, 0.0256], ["O", 0.3185, 0.471, 0.9551], ["O", 0.043, 0.6695, 0.7161], ["O", 0.295, 0.7655, 0.3991], ["O", 0.072, 0.1881, 0.0644], ["O", 0.1243, 0.9783, 0.6941], ["O", 0.1553, 0.2226, 0.4228], ["O", 0.729, 0.6459, 0.4861], ["O", 0.5027, 0.0435, 0.9575], ["O", 0.6289, 0.3926, 0.0263]]}, "structure_after_r2scan": {"lattice_angstrom": [[12.727, 0.427, -0.07], [0.427, 12.683, -0.445], [-0.07, -0.445, 12.233]], "sites_fractional": [["O", 0.4918, 0.5116, 0.0511], ["P", 0.0706, 0.5518, 0.7141], ["P", 0.9935, 0.2381, 0.6271], ["O", 0.1174, 0.0153, 0.4009], ["P", 0.7883, 0.5421, 0.4483], ["O", 0.4011, 0.1597, 0.5826], ["O", 0.8516, 0.2408, 0.0896], ["Hf", 0.1875, 0.0705, 0.0299], ["O", 0.6834, 0.5827, 0.6972], ["O", 0.8803, 0.5778, 0.3981], ["P", 0.4022, 0.9644, 0.9758], ["O", 0.7173, 0.7866, 0.6682], ["O", 0.672, 0.3029, 0.3183], ["O", 0.0916, 0.0715, 0.8807], ["O", 0.8942, 0.3017, 0.6407], ["P", 0.0317, 0.6608, 0.0845], ["O", 0.4468, 0.8512, 0.9903], ["O", 0.9173, 0.842, 0.659], ["P", 0.0684, 0.1292, 0.4216], ["O", 0.1705, 0.3764, 0.0817], ["O", 0.9274, 0.6103, 0.0285], ["P", 0.1131, 0.3056, 0.1536], ["O", 0.0124, 0.1685, 0.7257], ["O", 0.1307, 0.9262, 0.0234], ["O", 0.0165, 0.3639, 0.4316], ["O", 0.9762, 0.487, 0.7105], ["O", 0.8508, 0.6602, 0.6661], ["O", 0.0323, 0.7635, 0.014], ["O", 0.164, 0.0419, 0.2005], ["O", 0.834, 0.5229, 0.8691], ["P", 0.8413, 0.7841, 0.7239], ["O", 0.2042, 0.1362, 0.7366], ["P", 0.3385, 0.8153, 0.6451], ["O", 0.2452, 0.7921, 0.727], ["O", 0.7989, 0.4687, 0.5422], ["O", 0.6762, 0.5793, 0.0594], ["O", 0.8128, 0.4033, 0.2276], ["P", 0.0733, 0.0116, 0.2648], ["O", 0.9943, 0.3634, 0.1639], ["P", 0.6976, 0.4018, 0.2777], ["O", 0.5021, 0.4478, 0.8523], ["O", 0.0091, 0.4427, 0.9322], ["O", 0.2356, 0.5804, 0.4561], ["O", 0.0204, 0.684, 0.2009], ["O", 0.6378, 0.1443, 0.8639], ["P", 0.4383, 0.1947, 0.6901], ["Hf", 0.6079, 0.3166, 0.8503], ["O", 0.1587, 0.2956, 0.2627], ["O", 0.3425, 0.0234, 0.0706], ["P", 0.2363, 0.5019, 0.5487], ["P", 0.102, 0.0794, 0.7609], ["O", 0.3268, 0.9193, 0.6023], ["P", 0.7287, 0.6644, 0.633], ["O", 0.122, 0.5231, 0.5963], ["O", 0.7001, 0.4994, 0.3669], ["P", 0.5228, 0.1294, 0.8848], ["O", 0.2753, 0.1631, 0.9278], ["O", 0.2179, 0.3871, 0.483], ["P", 0.9071, 0.5033, 0.9635], ["O", 0.7253, 0.3601, 0.7679], ["O", 0.3426, 0.2588, 0.7635], ["O", 0.0682, 0.8486, 0.8444], ["O", 0.6158, 0.4496, 0.1934], ["O", 0.4312, 0.7828, 0.7218], ["P", 0.2502, 0.2215, 0.8271], ["P", 0.4349, 0.5148, 0.935], ["O", 0.465, 0.0992, 0.7709], ["O", 0.1412, 0.7536, 0.535], ["Hf", 0.1707, 0.4571, 0.9483], ["O", 0.172, 0.314, 0.8466], ["P", 0.2379, 0.7107, 0.4659], ["Hf", 0.0825, 0.817, 0.6808], ["O", 0.8384, 0.7959, 0.8422], ["Hf", 0.8141, 0.4574, 0.7091], ["P", 0.8782, 0.3462, 0.1276], ["P", 0.1144, 0.8244, 0.9549], ["O", 0.1526, 0.5262, 0.7995], ["O", 0.4204, 0.6299, 0.9045], ["O", 0.3244, 0.9473, 0.8799], ["O", 0.335, 0.7204, 0.5509], ["P", 0.116, 0.3274, 0.4782], ["O", 0.527, 0.2677, 0.7089], ["O", 0.4789, 0.234, 0.9356], ["P", 0.6173, 0.4868, 0.0704], ["O", 0.0084, 0.1325, 0.312], ["O", 0.2194, 0.7582, 0.9431], ["O", 0.993, 0.1502, 0.5228], ["O", 0.125, 0.5904, 0.038], ["Hf", 0.3587, 0.7729, 0.8686], ["O", 0.0015, 0.9309, 0.2373], ["O", 0.3245, 0.4953, 0.6238], ["O", 0.0944, 0.299, 0.6077], ["O", 0.8512, 0.4333, 0.0422], ["O", 0.3276, 0.4732, 0.9501], ["O", 0.0468, 0.6706, 0.7178], ["O", 0.2522, 0.7481, 0.3589], ["O", 0.101, 0.2008, 0.0824], ["O", 0.0926, 0.9847, 0.6824], ["O", 0.1573, 0.2064, 0.4418], ["O", 0.7148, 0.646, 0.5076], ["O", 0.5016, 0.0291, 0.949], ["O", 0.6452, 0.3838, 0.0008]]}, "run_times": ["r²SCAN and HSE06 on the channel's crystal in our DFT code (8 atoms): 59 s on 16 vCPUs (AMD EPYC).", "melt, quench and vibrations of the glass with PET-MAD, 6 runs (102 atoms): 901 to 1,815 s each on 4 vCPUs (AMD EPYC, Intel Xeon).", "r²SCAN relaxation of the glass in our DFT code, 6 runs (102 atoms): 179 to 1,545 s each on 16 vCPUs (AMD EPYC, Intel Xeon).", "levels of the glass in our DFT code, once with HSE06 and twice with dielectric-dependent PBE0, 6 runs (102 atoms): 426 to 597 s each on 16 vCPUs (Intel Xeon).", "melt and quench of the insulator on the channel with PET-MAD, 10 runs (287 atoms): 837 to 1,986 s each on 16 vCPUs (AMD EPYC, Intel Xeon).", "r²SCAN relaxation of the stack in our DFT code, 10 runs (287 atoms): 647 to 1,644 s each on 16 vCPUs (AMD EPYC, Intel Xeon)."]}